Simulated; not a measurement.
{"formula": "Ni8RuRh2", "space_group": "C2/m", "property": "magnetic ground state among collinear orders", "method": {"name": "r²SCAN", "program": "dft", "known_error": "On metals of V to Ni other than oxides and halides in our tests, it told rightly whether a magnet has a net moment or is an antiferromagnet in 82 of 96, made strong magnets' net moments 14% too large on average, and gave moments to 13 of 22 that have no magnetic order. Its competing phases and elements may have used any of our builds. Put on one zero, their energies agreed within 0.13 meV per atom in nine of ten, but about one magnetic run in fifty ended in another state."}, "notes": ["The moments are spins alone, and a site's is that within a sphere whose radius is about 0.4 of its atom's shortest bond.", "A label such as Ni1 counts that element's sites, in the structure's order.", "Moments that are too large can reverse the polarisation's sign, as they do in iron.", "In our tests r²SCAN made most magnetic metals' net moments too large, a few by over half. A weak moment can be several times too large, and even a large one may not be real.", "The ground state leaves out spin–orbit coupling, which is strong on Ru and Rh, and can change or remove the moments, and with them the order and any gap."], "caution": "Some of these results are doubtful; see the notes after them.", "values": {"magnetic_order": "ferromagnetic", "kind_of_order_is_decided_in_this_method": true, "net_moment_μB_per_formula_unit": 9.44, "magnetisation_T": 0.86, "site_moments_μB": {"Ni1": 0.87, "Ni2": 0.83, "Ni3": 0.9, "Ni4": 0.89, "Ru": 1.4, "Rh": 0.82}, "spin_polarisation_at_fermi_level_percent": -47, "list_of_orders": [{"order": "parallel spins", "energy_meV_per_magnetic_atom": 0}, {"order": "spins opposed in all of the Ni3–Ni3 pairs at 2.46 Å, all of the Ni1–Ni1 pairs at 2.47 Å, none of the Ni3–Ni4 pairs at 2.52 Å, 1/3 of the Ni3–Rh pairs at 2.52 Å and none of the Ni1–Ni3 pairs at 2.55 Å", "energy_meV_per_magnetic_atom": 38}, {"order": "spins opposed in none of the Ni3–Ni3 pairs at 2.46 Å, none of the Ni1–Ni1 pairs at 2.47 Å, all of the Ni3–Ni4 pairs at 2.52 Å and none of the Ni1–Ni3 pairs at 2.55 Å (0.1 μB on Rh)", "energy_meV_per_magnetic_atom": 48}]}, "structure": {"cell": {"a": 8.02, "b": 3.59, "c": 9.177, "beta": 105.04}, "sites": [["Ni", "4i", 0.0905, 0, 0.6311], ["Ni", "4i", 0.272, 0, 0.9099], ["Ni", "4i", 0.3697, 0, 0.5468], ["Ni", "4i", 0.4523, 0, 0.1831], ["Ru", "2a", 0, 0, 0], ["Rh", "4i", 0.1836, 0, 0.2782]], "relaxed_in": "r²SCAN", "starting_structure": "a calculated one from the Alexandria database"}, "ground_state": {"method": "r²SCAN", "program": "dft", "energy_above_hull_meV_per_atom": 41}, "notes_on_the_results": {"notes": ["By their coarse meshes of k-points, the list's energies can be several meV off.", "The polarisation is averaged over about 0.1 eV, and is negative since it favours the minority spin.", "This is the lowest state found from 46 collinear starts. The list's distances and energies, per Ni or Ru or Rh atom, are from rougher runs with fewer k-points, on the structure relaxed from parallel spins. With the two compared states relaxed and with the full k-points, the best other state lies 37 meV per Ni or Ru or Rh atom higher. The list leaves out further states, from +48 up."]}}